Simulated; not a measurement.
{"formula": "Cu3Au", "space_group": "Pm-3m", "property": "sound speeds, the Debye temperature, and rough estimates of the thermal conductivity", "method": {"name": "Christoffel's equation for sound, starting from the crystal as relaxed in PBE+D3", "program": "dft", "run_in": "PBE+D3", "by_quantity": ["Debye temperature, longitudinal speed of sound, transverse speed of sound: PBE+D3, from the elastic constants"], "in_general": "The elastic constants, from strained cells in the ground state's own method, give the speeds and the Debye temperature. Cahill's model gives the conductivity of a glass, and Slack's formula a rough one for the crystal, with no scattering calculated and the anharmonicity guessed from Poisson's ratio. In our test on 51 measured crystals, with r²SCAN's elastic constants, Slack's was typically off by a factor of 2.6, either way. The ground state's own program gives the stresses. Our own scripts fit the elastic constants to them, and apply the published formulas."}, "values": {"longitudinal_sound_speed_of_a_polycrystal_in_km/s": 4.41, "shear_sound_speed_of_a_polycrystal_in_km/s": 2.14, "Debye_mean_of_the_sound_speeds_in_km/s": 2.38, "highest_sound_speed_in_any_direction_in_km/s": 4.71, "lowest_sound_speed_in_any_direction_in_km/s": 1.63, "acoustic_impedance_of_a_polycrystal_in_MRayl": 55.2, "Debye_temperature_from_the_elastic_constants_in_K": 302, "least_lattice_thermal_conductivity_at_300_K_by_Cahill's_model_in_W/(m_K)": 0.81, "lattice_thermal_conductivity_at_300_K_by_Slack's_formula_in_W/(m_K)": null}, "structure": {"cell": {"a": 3.719}, "sites": [["Cu", "3c", 0, 0.5, 0.5], ["Au", "1a", 0, 0, 0]], "relaxed_in": "PBE+D3", "starting_structure": "a measured one from the Crystallography Open Database"}, "notes_on_the_results": {"notes": ["Sound, from the elastic constants by the DFT code's PBE+D3: in a polycrystal 4.41 km/s lengthwise and 2.14 in shear, from a bulk modulus of 167 GPa, a shear modulus of 57.5 GPa and a density of 12.51 g/cm³. Its acoustic impedance is 55.2 MRayl.", "The three waves' speeds in km/s are 4.10, 2.58 and 2.58 along a. Over all directions they range from 1.63 to 4.71.", "Debye temperature: 302 K, from a mean speed of 2.38 km/s, which is over the single crystal's directions and weights the slowest waves most.", "Cahill's model gives 0.81 W/(m K) at 300 K for the conductivity that its lattice would have as a glass, which is roughly the least that it could have.", "In PBE+D3 it is a metal, whose electrons carry and scatter heat, so Slack's estimate is left out."]}, "run_times": {"this_calculation": ["PBE+D3 relaxation in a fixed cell for the elastic constants, 2 runs (4 atoms, 20×20×20 k-mesh, 1 step): 8 to 13 s each on 16 vCPUs."]}}